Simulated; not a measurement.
{"formula": "HfAgAu", "space_group": "I4mm", "property": "electric field gradients and quadrupole couplings", "method": {"name": "r²SCAN", "program": "dft", "known_error": "These runs use the DFT code's usual PAW data, as the ground state did."}, "notes": ["The gradients are for atoms at rest. Vzz is the tensor's principal value of largest size. A coupling is the size of eQVzz/h, for the isotope's tabulated quadrupole moment Q (Stone, IAEA, INDC(NDS)-0833, 2021).", "Spin–orbit coupling is left out, which can move the gradients at and beside Hf and Au. In our tests it moved some heavy elements' by next to nothing, and Bi's in Bi₂Se₃ by over half.", "The gradients are those of the magnetic state, whose order, uneven filling of the orbitals or slight distortion can give a site a gradient or an asymmetry that the structure's symmetry forbids. Where it makes a site's atoms differ, the largest is given. An NQR line leaves out the hyperfine field of that order, which would split it."], "caution": "Some of these results are doubtful; see the notes after them.", "values": {"sites": {"Hf": {"Vzz_1e21_V_per_m2": 3.7, "asymmetry": 0.0, "isotope": "177Hf", "quadrupole_coupling_size_MHz": 301, "highest_NQR_line_MHz": 64.5}, "Ag": {"Vzz_1e21_V_per_m2": 0.54, "asymmetry": 0.0}, "Au": {"Vzz_1e21_V_per_m2": -6.12, "asymmetry": 0.0, "Vzz_axis": "along c (along its bonds to Ag and Hf)", "isotope": "197Au", "quadrupole_coupling_size_MHz": 81.0, "highest_NQR_line_MHz": 40.5}}}, "structure": {"cell": {"a": 3.534, "c": 8.813}, "sites": [["Hf", "2a", 0, 0, 0], ["Ag", "2a", 0, 0, 0.3274], ["Au", "2a", 0, 0, 0.6654]], "relaxed_in": "r²SCAN", "starting_structure": "a calculated one from the Open Quantum Materials Database"}, "ground_state": {"method": "r²SCAN", "program": "dft", "energy_above_hull_meV_per_atom": 75, "magnetic_order": "ferromagnetic", "kind_of_order_is_decided_in_this_method": false}, "notes_on_the_results": {"notes": ["By Löwdin's projections in the DFT code, Au's d orbitals hold 9.55 electrons, and dxy + dx²−y² − (dxz + dyz)/2 − dz² is +0.06, with z along the axis of Vzz. These counts move charge from anions to cations, so they compare only between sites with like neighbours, and to about 0.03 electron. A positive imbalance makes Vzz more positive, but uneven p orbitals, which aren't counted, often outweigh it.", "The gradient at Au is less sure than the known error says. Those of linear gold(I) were 11 to 38% too small, and those of square-planar gold(III) up to 1.9 mm/s off, most of all where the measured one is near zero.", "At Hf and Ag, a coarser mesh of k-points may change the gradient by up to a quarter, or by 0.04 × 10²¹ V/m² where it is small.", "The remaining notes are on the crystal's structure and ground state.", "The magnetic order is undecided, since the lowest states are too close to rank with confidence. DFT often gives a metal weak moments that the real one lacks, so this one's may not be real."]}, "run_times": {"this_property": ["r²SCAN single point with electric field gradients (3 atoms, 18,432 k-points, spin-polarised): 2.3 min on 16 vCPUs (Intel Xeon).", "r²SCAN single point with electric field gradients on a coarser k-mesh as a check (3 atoms, 7,776 k-points, spin-polarised): 4.4 min on 4 vCPUs (Intel Xeon).", "r²SCAN single point (3 atoms, 4,000 k-points, spin-polarised): 2.9 min on 4 vCPUs (Intel Xeon).", "Together these used 66 vCPU-minutes."]}}